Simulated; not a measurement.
{"formula": "Ca4GeSe5", "space_group": "I4", "property": "surface energy and band edges", "of": {"face": "(1 1 0)", "terminations": ["GeSe, with CaSe at 1.30 Å beneath it as cut", "CaSe, with CaSe at 1.31 Å, CaSe at 2.65 Å and CaSe at 3.96 Å beneath it as cut"]}, "method": {"name": "r²SCAN+rVV10 on a slab, with HSE06 for the band edges that are marked so", "program": "dft", "known_error": "In our tests on ten faces, ionisation energies were on average 0.4 eV off in HSE06 and 0.8 in r²SCAN, and up to 1.1 and 1.7 too low (MgO), and seven faces' affinities 0.3 and 0.4 eV off on average, and up to 0.9 and 1.2; the surface energy is untested."}, "notes": ["The band edges are the crystal's own, and leave out the face's states in the gap, which either side may hold.", "The cut breaks 10.3 Ca–Se (2.93 to 2.95 Å) and 5.2 Ge–Se (2.91 Å) bonds per nm², for the two new faces together.", "The slab's two sides differ, so its energy and stress are their means, and any pair of numbers is in the order of the terminations.", "The slab is bare and stoichiometric. A learned potential (PET-OMat) chose its cut and starting positions, from which r²SCAN+rVV10 relaxed it, with its middle held. A reconstruction may have been missed.", "The remaining notes are on the crystal's structure and ground state.", "The gap in r²SCAN+rVV10 is typically 20 to 30% too narrow, by our tests."], "caution": "Some of these results are doubtful; see the notes after them.", "structure": {"cell": {"a": 9.286, "c": 5.893}, "sites": [["Ca", "8c", 0.1008, 0.3004, 0], ["Ge", "2a", 0, 0, 0.4677], ["Se", "2a", 0, 0, 0.035], ["Se", "8c", 0.0987, 0.2963, 0.4988]], "relaxed_in": "r²SCAN+rVV10", "starting_structure": "a calculated one from the Alexandria database", "slab": {"atoms": 30, "thickness_A": 19.7, "surface_cell": {"a": 5.89, "b": 7.2, "gamma": 65.8}}}, "values": {"mean_surface_energy_J_per_m2": 0.65, "ionisation_energy_eV": [5.76, 4.72], "electron_affinity_eV": [3.38, 2.34], "ionisation_energy_hse06_eV": [5.9, 4.87], "electron_affinity_hse06_eV": [3.11, 2.08], "filled_surface_states_above_valence_top_eV": 0.32, "mean_tensile_surface_stress_averaged_over_directions_N_per_m": 0.3, "outer_atoms_move_out_from_slab_middle_A": [{"Ge": -0.28, "Se": -0.04}, {"Ca": -0.13, "Se": 0.07}]}, "ground_state": {"method": "r²SCAN+rVV10", "program": "dft", "energy_above_hull_meV_per_atom": 36, "magnetic_order": "none"}, "notes_on_the_results": {"notes": ["The final run, on a finer mesh than the relaxation's, leaves forces of up to 0.13 eV/Å, so the moves are rough.", "Another cut of this face gives 0.67 J/m²."]}, "run_times": {"this_property": ["The learned potential PET-OMat, first guess at the structure, which DFT may not use (10 atoms): 11 s on 4 vCPUs (Intel Xeon).", "The learned potential PET-OMat, screening and relaxations of candidate slabs, 3 runs (at most 128 atoms): from 62 s (1 face) to 4.9 min (14 faces) on 16 vCPUs (AMD EPYC), summing to 7.0 min.", "r²SCAN+rVV10 relaxation in a fixed cell, 10 runs (cell with vacuum): from 17 s (20 atoms, 9 k-points, 5 steps) to 79 s (60 atoms, 9 k-points, 6 steps) on 16 vCPUs, summing to 7.2 min.", "r²SCAN+rVV10 single point, 16 runs: from 13 s (20 atoms, 12 k-points, cell with vacuum) to 3.8 min (100 atoms, 8 k-points, cell with vacuum) on 16 vCPUs, summing to 12 min.", "r²SCAN+rVV10 single point, 6 runs: from 9 s (10 atoms, 48 k-points) to 27 s (40 atoms, 3 k-points, cell with vacuum) on 4 vCPUs (AMD EPYC), summing to 93 s.", "r²SCAN+rVV10 single point with band energies, 5 runs (cell with vacuum): from 1.7 min (60 atoms, 8 k-points, bands at 18 k-points) to 6.7 min (100 atoms, 8 k-points, bands at 13 k-points) on 16 vCPUs, summing to 16 min.", "r²SCAN+rVV10 single point with band energies (10 atoms, 45 k-points, bands at 1 k-point): 5 s on 4 vCPUs (AMD EPYC).", "HSE06 single point with band energies (10 atoms, 45 k-points, bands at 6 k-points): 23 s on 16 vCPUs (AMD EPYC).", "HSE06 single point, 5 runs (cell with vacuum): from 35 s (20 atoms, 6 k-points) to 2.6 min (60 atoms, 3 k-points) on 16 vCPUs, summing to 8.3 min.", "Together these used 14 vCPU-hours.", "These runs were for 5 cuts of its faces together."]}}